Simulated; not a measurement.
{"formula": "SrGaAlSe4", "space_group": "P4/nbm", "property": "band gap under pressure", "method": {"name": "r²SCAN+rVV10, from cells of slightly less and more volume with the shape and atoms relaxed, at 0 K", "program": "dft", "known_error": "In our tests of r²SCAN on nine mostly stiff crystals without moments, the gap's dE/d ln V was on average 1.0 eV from the measured one and its dE/dP 7 meV per GPa, though a soft crystal's error per GPa can be many times that."}, "notes": ["The remaining notes are on the crystal's structure and ground state.", "The gap in r²SCAN+rVV10 is typically 20 to 30% too narrow, by our tests."], "caution": "Some of these results are doubtful; see the notes after them.", "values": {"gap_slope_with_pressure_meV_per_GPa": -6.4, "gap_slope_with_log_volume_eV": 0.23, "least_direct_gap_slope_with_log_volume_eV": -0.46, "hydrostatic_bulk_modulus_GPa": 35.2}, "structure": {"origin_choice": 2, "cell": {"a": 7.733, "c": 6.201}, "sites": [["Sr", "2a", 0.25, 0.25, 0], ["Ga", "2d", 0.75, 0.25, 0.5], ["Al", "2c", 0.75, 0.25, 0], ["Se", "8m", 0.0814, 0.9186, 0.2468]], "relaxed_in": "r²SCAN+rVV10", "starting_structure": "a calculated one, made by putting other elements into a structure from the Materials Project or the Crystallography Open Database and relaxing it with the learned potential PET-OMat"}, "ground_state": {"method": "r²SCAN+rVV10", "program": "dft", "energy_above_hull_meV_per_atom": 8, "band_gap_eV": 2.26, "magnetic_order": "none"}, "notes_on_the_results": {"notes": ["With 2% less and more volume (steps of 0.02 in ln V), and the shape and atoms relaxed, the pressure changes by +0.74 and −0.67 GPa, which is a bulk modulus of 35.2 GPa. Each 1% of volume changes a by 0.40% and c by 0.19%.", "The r²SCAN+rVV10 gap changes by −4 meV when squeezed and by +5 meV when stretched, so dE/d ln V is 0.23 eV and dE/dP is −6.4 meV per GPa.", "The least direct gap changes by +6 meV when squeezed and by −12 meV when stretched, so its dE/d ln V is −0.46 eV and its dE/dP is 13.0 meV per GPa. The two sides differ, so that slope is rough.", "A slope of under 1 eV in the volume is within the method's error, so even its sign is unsure."]}, "run_times": {"this_property": ["r²SCAN+rVV10 relaxation in a fixed cell, 5 runs (14 atoms, 96 k-points): from 7 s (1 step) to 18 s (4 steps) on 16 vCPUs (AMD EPYC), summing to 71 s.", "r²SCAN+rVV10 single point with band energies, 3 runs (14 atoms, bands at 23 k-points): from 17 s (36 k-points) to 17 s (24 k-points) on 4 vCPUs (AMD EPYC), summing to 51 s.", "Together these used 22 vCPU-minutes."]}}